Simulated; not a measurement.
{"formula": "Cu2AuAl", "space_group": "P4/mmm", "property": "relaxed structure and formation energy", "method": {"name": "r²SCAN", "program": "our DFT code", "known_error": "On alloys and other crystals with few anions or none in our tests, it missed measured formation enthalpies by 0.05 eV per atom and volumes by 1.5% on average. Its competing phases and elements may have used any of our builds. Put on one zero, their energies agreed within 0.13 meV per atom in nine of ten, but about one magnetic run in fifty ended in another state."}, "notes": ["A learned potential took the relaxation's first steps, and DFT finished it. No distortion of lower symmetry was looked for, except any that an order of spins or orbitals brings, so the crystal may be unstable against one.", "The values with spin–orbit coupling rest on a further run, with no atom moved. All the others leave it out. In our tests on six compounds, our DFT code and VASP differed by 0.01 eV per atom on average in the coupling's effect on the formation energy.", "The hull is built from a list of measured and predicted phases of these elements, in the same method. Most of those were relaxed by a learned potential and then loosely by DFT, which in a few left the potential's cell as it was.", "In our tests the cohesive energies of 22 transition metals missed by 0.4 eV per atom on average, and a compound carries its elements' errors in proportion.", "The states at the Fermi level are averaged over about 0.1 eV.", "The formation energy is relative to fcc Cu, fcc Au and fcc Al."], "structure": {"cell": {"a": 3.782, "c": 3.822}, "sites": [["Cu", "2e", 0, 0.5, 0.5], ["Au", "1a", 0, 0, 0], ["Al", "1c", 0.5, 0.5, 0]], "relaxed_in": "r²SCAN", "before_relaxation": {"source": "a calculated one from the Alexandria database", "space_group": "P4/mmm", "cell": {"a": 3.809, "c": 3.903}, "sites": [["Cu", "2e", 0, 0.5, 0.5], ["Au", "1a", 0, 0, 0], ["Al", "1c", 0.5, 0.5, 0]]}}, "values": {"formation_energy_eV_per_atom": -0.222, "energy_above_hull_meV_per_atom": 23, "cohesive_energy_eV_per_atom": 3.92, "band_gap_eV": 0.0, "states_at_fermi_level_per_eV_per_atom": 0.28, "unenhanced_sommerfeld_coefficient_mJ_per_K2_per_mol_of_atoms": 0.67, "density_g_per_cm3": 10.66, "volume_Å3_per_atom": 13.66, "magnetic_order": "none", "formation_energy_with_spin_orbit_eV_per_atom": -0.238, "band_gap_with_spin_orbit_eV": 0.0, "states_at_fermi_level_with_spin_orbit_per_eV_per_atom": 0.29, "dimensions_of_bonding": 3, "is_polar": false, "nearest_neighbours_Å": {"Au–Al": 2.67, "Cu–Cu": 2.67}, "neighbours": {"Cu": "4 Cu at 2.67 Å, 4 Au at 2.69 Å and 4 Al at 2.69 Å [cuboctahedron]", "Au": "4 Al at 2.67 Å and 8 Cu at 2.69 Å [cuboctahedron]", "Al": "4 Au at 2.67 Å and 8 Cu at 2.69 Å [cuboctahedron]"}, "shortest_distances_of_other_pairs_Å": {"Au–Au": 3.78, "Al–Al": 3.78}, "lowest_mixture_of_other_formulas": [{"formula": "Cu10Al3", "space_group": "P6_3/m", "share_of_atoms": 0.552, "formation_energy_eV_per_atom": -0.188, "structure_is_by_analogy": true}, {"formula": "CuAu4Al2", "space_group": "R-3m", "share_of_atoms": 0.429, "formation_energy_eV_per_atom": -0.293, "structure_is_from": "Alexandria"}, {"formula": "Cu3Au", "space_group": "Pm-3m", "share_of_atoms": 0.019, "formation_energy_eV_per_atom": -0.041, "structure_is_from": "the Materials Project"}], "energy_above_that_mixture_meV_per_atom": 8}, "notes_on_the_results": {"notes": ["The crystal lies 23 meV per atom above another structure of this formula, one built by analogy with a form of Cu₂AuGa, in space group Pmmn. That structure has a formation energy of −0.245 eV per atom and 13.6 Å³ per atom, and is listed with 8 atoms in its primitive cell. On its own mesh of k-points, that structure's gap is zero in r²SCAN.", "No lower state came from starting with parallel spins."]}, "run_times": {"relaxation_and_ground_state": ["The learned potential PET-MAD, first guess at the structure, which DFT may not use (4 atoms): 6 s on 4 vCPUs (AMD EPYC).", "Our DFT code, r²SCAN single point, 4 runs (4 atoms): from 6 s (588 k-points, light settings) to 10 s (150 k-points, spin-polarised) on 4 vCPUs (Intel Xeon), summing to 32 s.", "Our DFT code, r²SCAN relaxation (4 atoms, 686 k-points, 6 steps): 17 s on 4 vCPUs (Intel Xeon).", "Our DFT code, r²SCAN relaxation (4 atoms, 3,920 k-points, 7 steps): 13 s on 16 vCPUs (Intel Xeon).", "Our DFT code, r²SCAN single point with band energies (4 atoms, 810 k-points, bands at 322 k-points): 17 s on 4 vCPUs (Intel Xeon).", "Our DFT code, r²SCAN single point with density of states (4 atoms, 2,662 k-points): 12 s on 4 vCPUs (Intel Xeon).", "Our DFT code, r²SCAN+SOC single point with density of states (4 atoms, 2,662 k-points): 15 s on 16 vCPUs (Intel Xeon).", "Together these used 13 vCPU-minutes."]}}